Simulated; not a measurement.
{"formula": "La2Y7", "space_group": "P-31m", "property": "magnetic moments under pressure", "method": {"name": "r²SCAN, from cells of slightly less and more volume with the shape and atoms relaxed, at 0 K", "program": "dft", "known_error": "In our tests of r²SCAN on three strongly magnetic metals, the net moment's fall with pressure was within 12% of the measured one in two of them, but three times too small in YFe₂, and in 29 crystals whose d ln m/d ln V was 1 or more, another meta-GGA found no magnetic order in half, and typically differed by a factor of two in the rest."}, "notes": ["The remaining notes are on the crystal's structure and ground state.", "r²SCAN can give a metal moments that are too large, or that the real one lacks, and can choose the wrong order."], "caution": "Some of these results are doubtful; see the notes after them.", "values": {"log_moment_slope_with_log_volume": null, "hydrostatic_bulk_modulus_GPa": 33.2}, "structure": {"cell": {"a": 6.345, "c": 8.937}, "sites": [["La", "2c", "1/3", "2/3", 0], ["Y", "1a", 0, 0, 0], ["Y", "6k", 0.3338, 0, 0.3359]], "relaxed_in": "r²SCAN", "starting_structure": "a calculated one from the Alexandria database"}, "ground_state": {"method": "r²SCAN", "program": "dft", "energy_above_hull_meV_per_atom": 45, "magnetic_order": "ferromagnetic", "kind_of_order_is_decided_in_this_method": false}, "notes_on_the_results": {"notes": ["With 2% less and more volume (steps of 0.02 in ln V), and the shape and atoms relaxed, in the same magnetic order, the pressure changes by +0.70 and −0.63 GPa, which is a bulk modulus of 33.2 GPa. Each 1% of volume changes a by 0.35% and c by 0.30%.", "The integral of the spin density's size, which is 0.68 μB per atom, changes by −3.19% when squeezed and by +7.50% when stretched. Those make no single slope, as where the spin state changes. The squeezed side alone gives a d ln m/d ln V of 1.59 and the stretched side 3.75, and neither counts as a result.", "The remaining notes are on the crystal's structure and ground state.", "The magnetic order is undecided, since a rougher run with opposed spins, which are slight within the atomic spheres, ended near or below parallel spins and wasn't followed up.", "In its magnetic order, a distortion shifts atoms by up to 0.02 Å, which is averaged out in the structure that is given."]}, "run_times": {"this_property": ["r²SCAN relaxation in a fixed cell, 7 runs (9 atoms, 384 k-points, spin-polarised): from 61 s to 2.6 min (both of those: 3 steps) on 16 vCPUs (AMD EPYC), summing to 12 min."]}}